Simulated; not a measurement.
{"series": "on several surfaces: first HfCl₄ binds at X–H and loses Cl as HCl; and in this step N₂H₄ replaces the grafted group's Cl with NHNH₂, releasing HCl", "what_changes": "the surface", "about": "These values are gathered from the members' own records, and the series may have further members that aren't given here. A pair of members is compared in the methods that have both. The methods disagree on it if two put it in opposite orders, each by more than any stated margin, and it's otherwise too close to tell if one is within that margin. Signs are counted likewise. A percentage is null where the mean size is within the margin. Agreement between methods doesn't show that they're right.", "quantities": [{"quantity": "the barrier from the lowest earlier minimum on the surface to the saddle, in eV", "methods_and_checks": ["Plane-wave PAW DFT on slabs in the DFT code, with no zero-point terms. A learned potential proposed the structures, r²SCAN+rVV10 converged them, and any other method is a single point on those. This sort of step missed our check against measurements. Against 4 measured apparent activation energies, of silanes with silica's OH and of water with Al–CH₃, with zero-point terms added, r²SCAN+rVV10 was off by 0.27 eV on average (31% of their mean size), and too low in 2. On the same structures the error was 0.26 eV (30%) in HSE06-D3(BJ), 0.28 eV (33%) in rev-vdW-DF2, 0.48 eV (56%) in RPBE. Of 5 differences over 0.3 eV between those cases, r²SCAN+rVV10 had the right sign in 3, and was off by 0.45 eV (55%) on average. One reference was measured in supercritical CO₂, and one is our slope through two measured rates. No barrier of a metal precursor, or on a nitride, was checked. As a rough test of energies, one molecule's ligand exchanges in r²SCAN+rVV10 released this share of a whole cycle's measured heat, which includes the film's condensation: 72% for Al₂O₃. RPBE has no dispersion term, so can put a state that dispersion binds, as it does a large adsorbed molecule, far too high. The methods' agreement is therefore also counted without it."], "members": [{"member": "α-cristobalite SiO₂(101) with 4.9 single silanols per nm²", "note": "Its own record lists a doubt. Its saddle is very loose, or another motion's.", "r²SCAN+rVV10": 1.67, "HSE06-D3(BJ)": 1.55, "rev-vdW-DF2": 1.46, "RPBE": 1.13, "ωB97M-V": 1.75}, {"member": "β-Si₃N₄(0001) with 6.0 NH₂ and 6.0 NH per nm²", "note": "Its own record lists a doubt.", "r²SCAN+rVV10": 1.21, "HSE06-D3(BJ)": 1.2, "rev-vdW-DF2": 1.12, "RPBE": 1.47, "ωB97M-V": 1.5}], "agreement": {"margin": 0.03, "all methods but RPBE": {"on_each_member's_sign": {"agree": 2, "disagree": 0}, "on_each_pair's_order": {"agree": 1, "disagree": 0}}, "all methods": {"on_each_member's_sign": {"agree": 2, "disagree": 0}, "on_each_pair's_order": {"agree": 0, "disagree": 1}}, "HSE06-D3(BJ) against r²SCAN+rVV10": {"on_each_member's_sign": {"agree": 2, "disagree": 0}, "on_each_pair's_order": {"agree": 1, "disagree": 0}, "mean_difference": -0.065, "mean_absolute_difference_as_percent_of_the_mean_size": 4.5, "mean_absolute_difference_in_changes_between_members_as_percent_of_their_mean_size": 23.9}, "rev-vdW-DF2 against r²SCAN+rVV10": {"on_each_member's_sign": {"agree": 2, "disagree": 0}, "on_each_pair's_order": {"agree": 1, "disagree": 0}, "mean_difference": -0.15, "mean_absolute_difference_as_percent_of_the_mean_size": 10.4, "mean_absolute_difference_in_changes_between_members_as_percent_of_their_mean_size": 26.1}, "ωB97M-V against r²SCAN+rVV10": {"on_each_member's_sign": {"agree": 2, "disagree": 0}, "on_each_pair's_order": {"agree": 1, "disagree": 0}, "mean_difference": 0.185, "mean_absolute_difference_as_percent_of_the_mean_size": 12.8, "mean_absolute_difference_in_changes_between_members_as_percent_of_their_mean_size": 45.7}, "RPBE against r²SCAN+rVV10": {"on_each_member's_sign": {"agree": 2, "disagree": 0}, "on_each_pair's_order": {"agree": 0, "disagree": 1}, "mean_difference": -0.14, "mean_absolute_difference_as_percent_of_the_mean_size": 27.8, "mean_absolute_difference_in_changes_between_members_as_percent_of_their_mean_size": 173.9}}}, {"quantity": "the largest rise on the whole way from the reactants to the products, any desorption included, in eV", "methods_and_checks": ["Plane-wave PAW DFT on slabs in the DFT code, with no zero-point terms. A learned potential proposed the structures, r²SCAN+rVV10 converged them, and any other method is a single point on those. This sort of step missed our check against measurements. Against 4 measured apparent activation energies, of silanes with silica's OH and of water with Al–CH₃, with zero-point terms added, r²SCAN+rVV10 was off by 0.27 eV on average (31% of their mean size), and too low in 2. On the same structures the error was 0.26 eV (30%) in HSE06-D3(BJ), 0.28 eV (33%) in rev-vdW-DF2, 0.48 eV (56%) in RPBE. Of 5 differences over 0.3 eV between those cases, r²SCAN+rVV10 had the right sign in 3, and was off by 0.45 eV (55%) on average. One reference was measured in supercritical CO₂, and one is our slope through two measured rates. No barrier of a metal precursor, or on a nitride, was checked. As a rough test of energies, one molecule's ligand exchanges in r²SCAN+rVV10 released this share of a whole cycle's measured heat, which includes the film's condensation: 72% for Al₂O₃. RPBE has no dispersion term, so can put a state that dispersion binds, as it does a large adsorbed molecule, far too high. The methods' agreement is therefore also counted without it."], "members": [{"member": "α-cristobalite SiO₂(101) with 4.9 single silanols per nm²", "note": "Its own record lists a doubt.", "r²SCAN+rVV10": 2.0, "HSE06-D3(BJ)": 1.89, "rev-vdW-DF2": 1.76, "RPBE": 1.13, "ωB97M-V": 1.98}, {"member": "β-Si₃N₄(0001) with 6.0 NH₂ and 6.0 NH per nm²", "note": "Its own record lists a doubt.", "r²SCAN+rVV10": 1.68, "HSE06-D3(BJ)": 1.7, "rev-vdW-DF2": 1.55, "RPBE": 1.47, "ωB97M-V": 1.69}], "agreement": {"margin": 0.03, "all methods but RPBE": {"on_each_member's_sign": {"agree": 2, "disagree": 0}, "on_each_pair's_order": {"agree": 1, "disagree": 0}}, "all methods": {"on_each_member's_sign": {"agree": 2, "disagree": 0}, "on_each_pair's_order": {"agree": 0, "disagree": 1}}, "HSE06-D3(BJ) against r²SCAN+rVV10": {"on_each_member's_sign": {"agree": 2, "disagree": 0}, "on_each_pair's_order": {"agree": 1, "disagree": 0}, "mean_difference": -0.045, "mean_absolute_difference_as_percent_of_the_mean_size": 3.5, "mean_absolute_difference_in_changes_between_members_as_percent_of_their_mean_size": 40.6}, "rev-vdW-DF2 against r²SCAN+rVV10": {"on_each_member's_sign": {"agree": 2, "disagree": 0}, "on_each_pair's_order": {"agree": 1, "disagree": 0}, "mean_difference": -0.185, "mean_absolute_difference_as_percent_of_the_mean_size": 10.1, "mean_absolute_difference_in_changes_between_members_as_percent_of_their_mean_size": 34.4}, "ωB97M-V against r²SCAN+rVV10": {"on_each_member's_sign": {"agree": 2, "disagree": 0}, "on_each_pair's_order": {"agree": 1, "disagree": 0}, "mean_difference": -0.005, "mean_absolute_difference_as_percent_of_the_mean_size": 0.8, "mean_absolute_difference_in_changes_between_members_as_percent_of_their_mean_size": 9.4}, "RPBE against r²SCAN+rVV10": {"on_each_member's_sign": {"agree": 2, "disagree": 0}, "on_each_pair's_order": {"agree": 0, "disagree": 1}, "mean_difference": -0.54, "mean_absolute_difference_as_percent_of_the_mean_size": 29.3, "mean_absolute_difference_in_changes_between_members_as_percent_of_their_mean_size": 206.2}}}, {"quantity": "the saddle's energy from the gas, in eV", "methods_and_checks": ["Plane-wave PAW DFT on slabs in the DFT code, with no zero-point terms. A learned potential proposed the structures, r²SCAN+rVV10 converged them, and any other method is a single point on those. This sort of step missed our check against measurements. Against 4 measured apparent activation energies, of silanes with silica's OH and of water with Al–CH₃, with zero-point terms added, r²SCAN+rVV10 was off by 0.27 eV on average (31% of their mean size), and too low in 2. On the same structures the error was 0.26 eV (30%) in HSE06-D3(BJ), 0.28 eV (33%) in rev-vdW-DF2, 0.48 eV (56%) in RPBE. Of 5 differences over 0.3 eV between those cases, r²SCAN+rVV10 had the right sign in 3, and was off by 0.45 eV (55%) on average. One reference was measured in supercritical CO₂, and one is our slope through two measured rates. No barrier of a metal precursor, or on a nitride, was checked. As a rough test of energies, one molecule's ligand exchanges in r²SCAN+rVV10 released this share of a whole cycle's measured heat, which includes the film's condensation: 72% for Al₂O₃. RPBE has no dispersion term, so can put a state that dispersion binds, as it does a large adsorbed molecule, far too high. The methods' agreement is therefore also counted without it."], "members": [{"member": "α-cristobalite SiO₂(101) with 4.9 single silanols per nm²", "note": "Its own record lists a doubt. Its saddle is very loose, or another motion's.", "r²SCAN+rVV10": 0.21, "HSE06-D3(BJ)": 0.16, "rev-vdW-DF2": 0.12, "RPBE": 0.43, "ωB97M-V": 0.37}, {"member": "β-Si₃N₄(0001) with 6.0 NH₂ and 6.0 NH per nm²", "note": "Its own record lists a doubt.", "r²SCAN+rVV10": 0.45, "HSE06-D3(BJ)": 0.5, "rev-vdW-DF2": 0.46, "RPBE": 1.36, "ωB97M-V": 0.8}], "agreement": {"margin": 0.03, "all methods but RPBE": {"on_each_member's_sign": {"agree": 2, "disagree": 0}, "on_each_pair's_order": {"agree": 1, "disagree": 0}}, "all methods": {"on_each_member's_sign": {"agree": 2, "disagree": 0}, "on_each_pair's_order": {"agree": 1, "disagree": 0}}, "HSE06-D3(BJ) against r²SCAN+rVV10": {"on_each_member's_sign": {"agree": 2, "disagree": 0}, "on_each_pair's_order": {"agree": 1, "disagree": 0}, "mean_difference": 0.0, "mean_absolute_difference_as_percent_of_the_mean_size": 15.2, "mean_absolute_difference_in_changes_between_members_as_percent_of_their_mean_size": 41.7}, "rev-vdW-DF2 against r²SCAN+rVV10": {"on_each_member's_sign": {"agree": 2, "disagree": 0}, "on_each_pair's_order": {"agree": 1, "disagree": 0}, "mean_difference": -0.04, "mean_absolute_difference_as_percent_of_the_mean_size": 15.2, "mean_absolute_difference_in_changes_between_members_as_percent_of_their_mean_size": 41.7}, "ωB97M-V against r²SCAN+rVV10": {"on_each_member's_sign": {"agree": 2, "disagree": 0}, "on_each_pair's_order": {"agree": 1, "disagree": 0}, "mean_difference": 0.255, "mean_absolute_difference_as_percent_of_the_mean_size": 77.3, "mean_absolute_difference_in_changes_between_members_as_percent_of_their_mean_size": 79.2}, "RPBE against r²SCAN+rVV10": {"on_each_member's_sign": {"agree": 2, "disagree": 0}, "on_each_pair's_order": {"agree": 1, "disagree": 0}, "mean_difference": 0.565, "mean_absolute_difference_as_percent_of_the_mean_size": 171.2, "mean_absolute_difference_in_changes_between_members_as_percent_of_their_mean_size": 287.5}}}, {"quantity": "the adsorption energy, in eV", "methods_and_checks": ["Plane-wave PAW DFT on slabs in the DFT code, with no zero-point terms. A learned potential proposed the structures, r²SCAN+rVV10 converged them, and any other method is a single point on those. This sort of step missed our check against measurements. Against 4 measured apparent activation energies, of silanes with silica's OH and of water with Al–CH₃, with zero-point terms added, r²SCAN+rVV10 was off by 0.27 eV on average (31% of their mean size), and too low in 2. On the same structures the error was 0.26 eV (30%) in HSE06-D3(BJ), 0.28 eV (33%) in rev-vdW-DF2, 0.48 eV (56%) in RPBE. Of 5 differences over 0.3 eV between those cases, r²SCAN+rVV10 had the right sign in 3, and was off by 0.45 eV (55%) on average. One reference was measured in supercritical CO₂, and one is our slope through two measured rates. No barrier of a metal precursor, or on a nitride, was checked. As a rough test of energies, one molecule's ligand exchanges in r²SCAN+rVV10 released this share of a whole cycle's measured heat, which includes the film's condensation: 72% for Al₂O₃. RPBE has no dispersion term, so can put a state that dispersion binds, as it does a large adsorbed molecule, far too high. The methods' agreement is therefore also counted without it."], "members": [{"member": "α-cristobalite SiO₂(101) with 4.9 single silanols per nm²", "note": "Its own record lists a doubt.", "r²SCAN+rVV10": -1.46, "HSE06-D3(BJ)": -1.38, "rev-vdW-DF2": -1.34, "RPBE": -0.7, "ωB97M-V": -1.38}, {"member": "β-Si₃N₄(0001) with 6.0 NH₂ and 6.0 NH per nm²", "note": "Its own record lists a doubt.", "r²SCAN+rVV10": -0.72, "HSE06-D3(BJ)": -0.7, "rev-vdW-DF2": -0.66, "RPBE": -0.11, "ωB97M-V": -0.7}], "agreement": {"margin": 0.03, "all methods but RPBE": {"on_each_member's_sign": {"agree": 2, "disagree": 0}, "on_each_pair's_order": {"agree": 1, "disagree": 0}}, "all methods": {"on_each_member's_sign": {"agree": 2, "disagree": 0}, "on_each_pair's_order": {"agree": 1, "disagree": 0}}, "HSE06-D3(BJ) against r²SCAN+rVV10": {"on_each_member's_sign": {"agree": 2, "disagree": 0}, "on_each_pair's_order": {"agree": 1, "disagree": 0}, "mean_difference": 0.05, "mean_absolute_difference_as_percent_of_the_mean_size": 4.6, "mean_absolute_difference_in_changes_between_members_as_percent_of_their_mean_size": 8.1}, "rev-vdW-DF2 against r²SCAN+rVV10": {"on_each_member's_sign": {"agree": 2, "disagree": 0}, "on_each_pair's_order": {"agree": 1, "disagree": 0}, "mean_difference": 0.09, "mean_absolute_difference_as_percent_of_the_mean_size": 8.3, "mean_absolute_difference_in_changes_between_members_as_percent_of_their_mean_size": 8.1}, "ωB97M-V against r²SCAN+rVV10": {"on_each_member's_sign": {"agree": 2, "disagree": 0}, "on_each_pair's_order": {"agree": 1, "disagree": 0}, "mean_difference": 0.05, "mean_absolute_difference_as_percent_of_the_mean_size": 4.6, "mean_absolute_difference_in_changes_between_members_as_percent_of_their_mean_size": 8.1}, "RPBE against r²SCAN+rVV10": {"on_each_member's_sign": {"agree": 2, "disagree": 0}, "on_each_pair's_order": {"agree": 1, "disagree": 0}, "mean_difference": 0.685, "mean_absolute_difference_as_percent_of_the_mean_size": 62.8, "mean_absolute_difference_in_changes_between_members_as_percent_of_their_mean_size": 20.3}}}, {"quantity": "the reaction energy, in eV", "methods_and_checks": ["Plane-wave PAW DFT on slabs in the DFT code, with no zero-point terms. A learned potential proposed the structures, r²SCAN+rVV10 converged them, and any other method is a single point on those. This sort of step missed our check against measurements. Against 4 measured apparent activation energies, of silanes with silica's OH and of water with Al–CH₃, with zero-point terms added, r²SCAN+rVV10 was off by 0.27 eV on average (31% of their mean size), and too low in 2. On the same structures the error was 0.26 eV (30%) in HSE06-D3(BJ), 0.28 eV (33%) in rev-vdW-DF2, 0.48 eV (56%) in RPBE. Of 5 differences over 0.3 eV between those cases, r²SCAN+rVV10 had the right sign in 3, and was off by 0.45 eV (55%) on average. One reference was measured in supercritical CO₂, and one is our slope through two measured rates. No barrier of a metal precursor, or on a nitride, was checked. As a rough test of energies, one molecule's ligand exchanges in r²SCAN+rVV10 released this share of a whole cycle's measured heat, which includes the film's condensation: 72% for Al₂O₃. RPBE has no dispersion term, so can put a state that dispersion binds, as it does a large adsorbed molecule, far too high. The methods' agreement is therefore also counted without it."], "members": [{"member": "α-cristobalite SiO₂(101) with 4.9 single silanols per nm²", "note": "Its own record lists a doubt. In RPBE another of its products lies lower.", "r²SCAN+rVV10": 0.31, "HSE06-D3(BJ)": 0.38, "rev-vdW-DF2": 0.31, "RPBE": 0.54, "ωB97M-V": 0.32}, {"member": "β-Si₃N₄(0001) with 6.0 NH₂ and 6.0 NH per nm²", "note": "Its own record lists a doubt.", "r²SCAN+rVV10": 0.84, "HSE06-D3(BJ)": 0.96, "rev-vdW-DF2": 0.84, "RPBE": 1.11, "ωB97M-V": 0.86}], "agreement": {"margin": 0.03, "all methods but RPBE": {"on_each_member's_sign": {"agree": 2, "disagree": 0}, "on_each_pair's_order": {"agree": 1, "disagree": 0}}, "all methods": {"on_each_member's_sign": {"agree": 2, "disagree": 0}, "on_each_pair's_order": {"agree": 1, "disagree": 0}}, "HSE06-D3(BJ) against r²SCAN+rVV10": {"on_each_member's_sign": {"agree": 2, "disagree": 0}, "on_each_pair's_order": {"agree": 1, "disagree": 0}, "mean_difference": 0.095, "mean_absolute_difference_as_percent_of_the_mean_size": 16.5, "mean_absolute_difference_in_changes_between_members_as_percent_of_their_mean_size": 9.4}, "rev-vdW-DF2 against r²SCAN+rVV10": {"on_each_member's_sign": {"agree": 2, "disagree": 0}, "on_each_pair's_order": {"agree": 1, "disagree": 0}, "mean_difference": 0.0, "mean_absolute_difference_as_percent_of_the_mean_size": 0.0, "mean_absolute_difference_in_changes_between_members_as_percent_of_their_mean_size": 0.0}, "ωB97M-V against r²SCAN+rVV10": {"on_each_member's_sign": {"agree": 2, "disagree": 0}, "on_each_pair's_order": {"agree": 1, "disagree": 0}, "mean_difference": 0.015, "mean_absolute_difference_as_percent_of_the_mean_size": 2.6, "mean_absolute_difference_in_changes_between_members_as_percent_of_their_mean_size": 1.9}, "RPBE against r²SCAN+rVV10": {"on_each_member's_sign": {"agree": 2, "disagree": 0}, "on_each_pair's_order": {"agree": 1, "disagree": 0}, "mean_difference": 0.25, "mean_absolute_difference_as_percent_of_the_mean_size": 43.5, "mean_absolute_difference_in_changes_between_members_as_percent_of_their_mean_size": 7.5}}}]}